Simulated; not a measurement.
{"formula": "DyPdAs", "space_group": "Pnma", "property": "orbital make-up of the electronic states", "method": {"name": "r²SCAN, with Löwdin's projections of the states", "program": "our DFT code", "known_error": "In our tests on 61 crystals, our DFT code and VASP agreed within 0.05 eV on a centre and 1 point on a share nine times in ten, but another choice of orbitals often changes a share by 10 to 60% of itself, and typically moves a centre by 0.1 eV, or by 0.3 for an early metal's d and 0.7 for a metal's p."}, "notes": ["Our DFT code projects the states on free atoms' orbitals, made orthogonal by Löwdin's method, and our own script averages over energy, so counts and shares are approximate.", "A shell's centre is the mean energy of the middle 80% of its filled states, over all its element's atoms, and its marks are the means around their 10% and 90% points. Its count includes its share of the bonds, so a formally empty shell has one too.", "Energies are from the Fermi level, and states are counted down to −12 eV, or −17 for Dy 5d, As 4s and As 4p. A shell may have gaps between its marks, so its centre is a mean and needn't be a level. Weight in a distant band can pull a mark far out, and the centre too.", "Densities of states are of both spins, and are converged to about 5%, except beside narrow peaks and in dips. Those at the Fermi level are averaged over about 0.1 eV, so beside a steep edge they take in its tail.", "The rest of the states lies in shells that aren't named, such as most elements' outer s, or in no orbital, as between the atoms. Most metals' empty p shells aren't projected on, so their neighbours' counts and shares take in part of that weight.", "The d shell of Dy is wide enough to take in part of the neighbours' states, so its weight in the filled states and at the Fermi level can be too high.", "The remaining notes are on the crystal's structure and ground state.", "Dy is calculated as trivalent, with its 4f electrons held in the core, so their moment and levels are left out. Its PAW file is pslibrary's, regenerated with an added f projector that was set by agreement with VASP."], "caution": "The crystal's structure or ground state is in some doubt; see the notes after the results.", "values": {"filled_shells": {"Dy 5d": {"electrons_per_atom": 2.1, "centre_eV": null, "lower_mark_eV": null, "upper_mark_eV": -1.1}, "Pd 4d": {"electrons_per_atom": 9.3, "centre_eV": -3.53, "lower_mark_eV": -5.2, "upper_mark_eV": -1.8}, "As 4s": {"electrons_per_atom": 1.5, "centre_eV": -11.94, "lower_mark_eV": -12.3, "upper_mark_eV": -8.7}, "As 4p": {"electrons_per_atom": 3.8, "centre_eV": -3.9, "lower_mark_eV": -5.9, "upper_mark_eV": -1.3}}, "states_at_the_fermi_level_per_eV_per_atom": 0.015, "mean_states_per_eV_per_atom_in_ranges_from_the_fermi_level": {"−1.5 to 0 eV": 0.38, "−0.3 to 0 eV": 0.022, "0 to 0.3 eV": 0.079, "0 to 1.5 eV": 0.39}, "shares_at_the_fermi_level_percent": {"Dy 5d": 67, "Pd 4d": 15, "As 4p": 11, "As 4s": 1, "the rest": 7}, "states_at_the_fermi_level_per_eV_per_atom_of_its_element": {"Dy 5d": 0.03, "Pd 4d": 0.007, "As 4s": 0.0, "As 4p": 0.005}}, "structure": {"cell": {"a": 7.052, "b": 4.112, "c": 7.898}, "sites": [["Dy", "4c", 0.0311, 0.25, 0.1932], ["Pd", "4c", 0.1432, 0.25, 0.5632], ["As", "4c", 0.2472, 0.25, 0.8805]], "relaxed_in": "r²SCAN", "starting_structure": "a calculated one from the Materials Project"}, "ground_state": {"method": "r²SCAN", "program": "our DFT code", "energy_above_hull_meV_per_atom": 0, "magnetic_order_without_4f_moments": "none"}, "notes_on_the_results": {"notes": ["Part of Dy 5d lies far down, among the s bands, which pull its lower mark down to −8.9 eV, and can pull its centre too, which comes out at −3.31 eV, so neither is given as a value.", "Within 1.5 eV of the Fermi level the density of states, per eV and atom and averaged over about 0.1 eV, is highest (0.90) at −1.25 eV. Within 1.5 eV of the Fermi level it is lowest (0.010) at −0.05 eV.", "The remaining notes are on the crystal's structure and ground state.", "The ground state's bands, in r²SCAN, touch or overlap only slightly, and that functional can close a real gap."]}, "run_times": {"this_property": ["Our DFT code, r²SCAN single point with density of states (12 atoms, 225 k-points, 1,440-point k-mesh for the density of states): 29 s on 16 vCPUs (AMD EPYC)."]}}